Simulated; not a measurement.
{"formula": "Ru2SeS3", "space_group": "P2_1", "property": "infrared spectrum", "method": {"name": "r²SCAN, from the harmonic vibrations at Γ and the Born charges", "program": "dft", "known_error": "In our tests of r²SCAN on 200 measured infrared and Raman lines of 41 crystals, half of the frequencies were within 1.6% and nine in ten within 7%, soft ones worst, but no intensity was compared with a measurement."}, "notes": ["By symmetry, the optical modes are 17A + 16B, seen in both Raman and infrared spectra.", "The lines are at their harmonic, transverse frequencies. Stability away from Γ wasn't calculated. Intensities are areas, averaged over directions and for a mole of the formula as it's written. A relative one has the largest as 100. Brackets give the direction of the field that is absorbed. Only the main shares of the kinetic energy are given."], "values": {"infrared_active_lines": 33, "strongest_line_cm-1": 351, "its_intensity_km_per_mol": 320, "total_intensity_km_per_mol": 2083, "highest_polar_longitudinal_frequency_cm-1": 413, "lines": [{"frequency_cm-1": 161, "symmetry": "A (∥ b)", "relative_intensity": 2, "raman_active": true, "kinetic_energy": "Ru 82%"}, {"frequency_cm-1": 164, "symmetry": "B (⊥ b)", "relative_intensity": 1, "raman_active": true, "kinetic_energy": "Ru 76%, Se 16%"}, {"frequency_cm-1": 165, "symmetry": "A (∥ b)", "relative_intensity": 0, "raman_active": true, "kinetic_energy": "Ru 54%, Se 37%"}, {"frequency_cm-1": 171, "symmetry": "B (⊥ b)", "relative_intensity": 1, "raman_active": true, "kinetic_energy": "Ru 66%, Se 19%"}, {"frequency_cm-1": 183, "symmetry": "A (∥ b)", "relative_intensity": 0, "raman_active": true, "kinetic_energy": "Ru 72%, Se 21%"}, {"frequency_cm-1": 187, "symmetry": "A (∥ b)", "relative_intensity": 0, "raman_active": true, "kinetic_energy": "Ru 80%"}, {"frequency_cm-1": 212, "symmetry": "B (⊥ b)", "relative_intensity": 6, "raman_active": true, "kinetic_energy": "Ru 80%"}, {"frequency_cm-1": 222, "symmetry": "A (∥ b)", "relative_intensity": 4, "raman_active": true, "kinetic_energy": "Ru 87%"}, {"frequency_cm-1": 228, "symmetry": "B (⊥ b)", "relative_intensity": 8, "raman_active": true, "kinetic_energy": "Ru 84%"}, {"frequency_cm-1": 238, "symmetry": "A (∥ b)", "relative_intensity": 8, "raman_active": true, "kinetic_energy": "Se 64%, Ru 35%"}, {"frequency_cm-1": 245, "symmetry": "B (⊥ b)", "relative_intensity": 32, "raman_active": true, "kinetic_energy": "Se 55%, Ru 43%"}, {"frequency_cm-1": 263, "symmetry": "B (⊥ b)", "relative_intensity": 8, "raman_active": true, "kinetic_energy": "Se 75%"}, {"frequency_cm-1": 263, "symmetry": "A (∥ b)", "relative_intensity": 6, "raman_active": true, "kinetic_energy": "Se 62%, Ru 31%"}, {"frequency_cm-1": 269, "symmetry": "A (∥ b)", "relative_intensity": 6, "raman_active": true, "kinetic_energy": "Se 61%, Ru 26%"}, {"frequency_cm-1": 277, "symmetry": "B (⊥ b)", "relative_intensity": 6, "raman_active": true, "kinetic_energy": "Se 55%, Ru 30%, S 15%"}, {"frequency_cm-1": 313, "symmetry": "A (∥ b)", "relative_intensity": 10, "raman_active": true, "kinetic_energy": "S 84%"}, {"frequency_cm-1": 325, "symmetry": "B (⊥ b)", "relative_intensity": 41, "raman_active": true, "kinetic_energy": "S 75%, Ru 19%"}, {"frequency_cm-1": 328, "symmetry": "B (⊥ b)", "relative_intensity": 72, "raman_active": true, "kinetic_energy": "S 76%, Ru 21%"}, {"frequency_cm-1": 328, "symmetry": "A (∥ b)", "relative_intensity": 2, "raman_active": true, "kinetic_energy": "S 93%"}, {"frequency_cm-1": 334, "symmetry": "A (∥ b)", "relative_intensity": 65, "raman_active": true, "kinetic_energy": "S 80%, Ru 19%"}, {"frequency_cm-1": 337, "symmetry": "A (∥ b)", "relative_intensity": 1, "raman_active": true, "kinetic_energy": "S 92%"}, {"frequency_cm-1": 344, "symmetry": "B (⊥ b)", "relative_intensity": 8, "raman_active": true, "kinetic_energy": "S 95%"}, {"frequency_cm-1": 346, "symmetry": "A (∥ b)", "relative_intensity": 10, "raman_active": true, "kinetic_energy": "S 96%"}, {"frequency_cm-1": 351, "symmetry": "B (⊥ b)", "relative_intensity": 100, "raman_active": true, "kinetic_energy": "S 74%, Ru 25%"}, {"frequency_cm-1": 354, "symmetry": "A (∥ b)", "relative_intensity": 19, "raman_active": true, "kinetic_energy": "S 90%"}, {"frequency_cm-1": 354, "symmetry": "B (⊥ b)", "relative_intensity": 10, "raman_active": true, "kinetic_energy": "S 97%"}, {"frequency_cm-1": 368, "symmetry": "A (∥ b)", "relative_intensity": 9, "raman_active": true, "kinetic_energy": "S 92%"}, {"frequency_cm-1": 371, "symmetry": "B (⊥ b)", "relative_intensity": 53, "raman_active": true, "kinetic_energy": "S 87%"}, {"frequency_cm-1": 378, "symmetry": "A (∥ b)", "relative_intensity": 74, "raman_active": true, "kinetic_energy": "S 86%"}, {"frequency_cm-1": 381, "symmetry": "B (⊥ b)", "relative_intensity": 37, "raman_active": true, "kinetic_energy": "S 94%"}, {"frequency_cm-1": 400, "symmetry": "B (⊥ b)", "relative_intensity": 13, "raman_active": true, "kinetic_energy": "S 95%"}, {"frequency_cm-1": 400, "symmetry": "A (∥ b)", "relative_intensity": 0, "raman_active": true, "kinetic_energy": "S 96%"}, {"frequency_cm-1": 403, "symmetry": "B (⊥ b)", "relative_intensity": 40, "raman_active": true, "kinetic_energy": "S 91%"}]}, "structure": {"cell": {"a": 5.72, "b": 5.721, "c": 5.724, "beta": 90.69}, "sites": [["Ru", "2a", -0.0001, 0, 0.2594], ["Ru", "2a", 0.4925, 0.5082, 0.2515], ["Se", "2a", 0.1172, 0.8889, 0.8667], ["S", "2a", 0.1155, 0.6205, 0.3681], ["S", "2a", 0.3869, 0.1188, 0.3642], ["S", "2a", 0.3878, 0.3928, 0.8591]], "relaxed_in": "r²SCAN", "starting_structure": "a calculated one from the Materials Project"}, "ground_state": {"method": "r²SCAN", "program": "dft", "energy_above_hull_meV_per_atom": 25, "magnetic_order": "none"}, "notes_on_the_results": {"notes": ["The Born charges, as means over directions and each element's atoms, are −3.92 for Ru, 2.24 for Se and 1.87 for S. A line's dipole needn't follow from the mean Born charges, since their principal values run from 1.54 to 2.32 for S.", "The remaining notes are on the crystal's structure and ground state.", "At its size, the gap in r²SCAN is typically 20 to 40% too narrow, by our tests, and can be under half the real one."]}, "run_times": {"this_property": ["r²SCAN DFPT Γ-point phonons, permittivity and Born charges with their ground state (12 atoms, 128 k-points, further k-points of its own for the field's response): 79 s on 16 vCPUs (AMD EPYC)."]}}